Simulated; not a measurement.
{"title": "Selective deposition: binding and first reactions of Ge₂H₆ [digermane] on bare Ge(100), with buckled dimers (p(2×2))", "notation": "A star marks what is bound to the surface. GeH₃ is germyl.", "series": [{"series": "Selective deposition: Ge₂H₆ [digermane] on each surface", "what_changes": "the surface"}, {"series": "Selective deposition: each precursor on bare Ge(100), with buckled dimers (p(2×2))", "what_changes": "the precursor"}], "method": {"slab": "The slab was cut from the bulk crystal, with 7 atomic layers and an H-capped back. The lowest 2 layers and their H are held. For this record DFT relaxed all but the 32 held atoms of the slab's 72 (Ge₅₆H₁₆), in a periodic cell of 11.31 by 11.31 Å at 90° (1.28 nm²) that is 30 Å high.", "dft": "Plane-wave PAW DFT, with a cutoff of 510 eV (around which the plane waves fade out), a 2×2 mesh of k-points shifted from Γ by 0.5 and 0.5 of a step, Gaussian smearing of 0.01 eV and a dipole correction. Each gas is one molecule in a box, at the same cutoff. Structures were converged on r²SCAN+rVV10's own forces, to 0.03 eV/Å unless a doubt says otherwise, by our optimiser, in which a learned potential only chooses the next point. Each energy is then a single point with a search for lower electronic states, magnetic ones included. The values in HSE06-D3(BJ), optB88-vdW and rev-vdW-DF2 are such single points on r²SCAN+rVV10's structures, and not those methods' own minima or saddles. ωB97M-V was run only where r²SCAN+rVV10 gives the slab a gap of over 1.2 eV in all the states concerned.", "search_for_poses": "Poses of the whole molecule were proposed by the learned potential PET-MAD-S 1.6.0 and another learned potential, from 240 starts and by brief heating. DFT relaxed 7 of the lowest. The bound state is the lowest that stayed whole, of those and of the reactions' own starts, and a lower one may exist.", "search_for_reactions": "The sorts of reaction were chosen by rule, from the molecule's groups and the face's sites. Each was searched with the potential PET-MAD (PET-MAD-S 1.6, learned from r²SCAN without spin), with D3(BJ) added, from many docked starts at a few sites of each kind and from the lowest poses, by climbing from half-made bonds and by driving them. A second search with a learned potential proposed further paths. DFT followed the likeliest paths of the likeliest sorts, going by their tops and by how firmly their products are held. A product is its own path's, where one was joined, and a lower one may lie at another site. A saddle has a negative curvature in DFT, and was followed down on both sides. No barrier was searched for between the gas, the bound state and a path's own start. A lower path, or another reaction altogether, may exist.", "warnings": "The optimiser's points go through the program's interface for dynamics, which can warn of a trajectory's energy whenever the search jumps to an unrelated structure. A real change of electronic state at a given structure shows against its single point, and is then listed as a doubt.", "states": "All of these are r²SCAN+rVV10's, unless a key names another method. An atom's number is its place in the cell, and a bonded neighbour is any atom within about 1.3 times the sum of the covalent radii, which at a saddle can be a mere contact. Energies count from the surface before the step, with any arriving gas far away. An imaginary wavenumber is from DFT's curvature along a direction that the optimiser's model gave, so its size is a lower limit. Bader's charges are left out where their basins were doubtful, and on a slab with covalent bonds between like atoms, where their signs can mislead. Löwdin's are on another scale, and are too positive by the electrons that their orbitals miss, as their mean shows. A slab's gap and edges are those of the whole thin slab at its k-points, surface states and underside included, so they aren't the material's own. Those points omit Γ, so they can overstate even the slab's gap, and serve only to compare states. Where a molecule has no bound empty level, its LUMO is a state of its box. The dipole is the whole cell's, and is positive where its positive end is on top. Lists of vibrations hold the other atoms still, and so can give a smaller imaginary one. Positions are those of the molecule and the atoms that hold it, with the vacuum along +z."}, "known_errors": ["This method's transition states missed our check against measurements: r²SCAN+rVV10 put 18 of 19, mostly of small molecules on silicon and metals, lower against the gas than experiments do, and was off by 0.38 eV on average (76% of their mean size, or 3.7 decades in a rate at 250 °C), and rev-vdW-DF2 by 0.30 eV (59%). A second check judged r²SCAN+rVV10's mean errors by pass marks that we fixed beforehand. Its measurements are mostly of small molecules, and its desorptions mostly of weakly bound ones, near 200 K. The 55 free-energy barriers to desorption from metals were 22% off, mostly too high, which passes, but is no better than guessing one value for all (rev-vdW-DF2 was 30% off, mostly too low, and misses). Without Au and Ag r²SCAN+rVV10's error is 32%, which would miss. The 31 on bare oxides and graphite were 18% off, which passes (rev-vdW-DF2 was 29% off, and misses). The 20 prefactors of desorption were 1.5 decades off, mostly too high, which only just passes, but is no better than guessing one value for all. The 16 free-energy barriers to a first reaction on metals were 26% off, mostly too low, which misses (rev-vdW-DF2 was 26% off, mostly too low, and misses). The 14 free-energy barriers to a layer's decomposition on metals were 51% off, mostly too high, which misses, and is no better than guessing one value for all (rev-vdW-DF2 was 50% off, and misses). The worst was four times too high, in a perfect layer that left its fragments no free site, and 3 more layers gave no value. The 10 chances that a precursor reacts at a collision were 4.2 decades off, too high in 8, which misses, and is no better than guessing one value for all (rev-vdW-DF2 was 4.0 decades off, too high in 8, and misses). About half of those references are our estimates from the dose that saturates a face, whereas the calculation is for its best site. The 12 chances that H₂ or CH₄ reacts at a collision with a metal were 1.6 decades off, too high in 12, which passes (rev-vdW-DF2 was 1.0 decades off, too high in 10, and passes). The 43 full layers' densities were 27% off, which misses. On metals the outcome was right for 42 of 43 molecules that react on heating, and 18 of 27 that leave whole, which misses. Another 5 of its slowest cases hadn't ended. No rate was checked for a precursor of Mo, Ru or Hf, on a native oxide, or for any precursor on a layer.", "In r²SCAN+rVV10, 39 bound states moved by 0.02 eV on average (1% of the binding), and by 0.2 eV at most. The tops of 34 fastest reactions moved by 0.11 eV (11% of the barrier): four were lower by 0.1 to 0.5 eV, and three were higher, the worst by 0.8 and 1.2 eV. Once a slower reaction's top fell by 0.5 eV, which made it the fastest. Both searches share their potentials and their rules for sites, so they can miss the same path.", "Outside the rates, energies are electronic ones, extrapolated to no smearing, with no zero-point, thermal or entropy terms and no spin–orbit coupling. They hold for this slab and coverage, and the slab's size wasn't varied for this case.", "The face is one ideal slab, without steps, defects or impurities other than any that its description names, and it carries one such molecule in each cell.", "These are calculated steps on ideal slabs, and no forecast of whether or where a film grows, even where the methods agree. A rule that we built on such steps called 22 of 50 published cases of selective deposition rightly (44%), where always saying “no selectivity” gets 25."], "doubts": ["The p(2×2) buckling stands in for the real face's closely related c(4×2).", "Scissions were searched for within a row of dimers. One across the trough between two rows is given only if a pose fell that way, and its top might be lower, as one molecule's was by 0.25 eV."], "binding": {"value": {"quantity": "adsorption energy, which is negative where it binds. With its sign turned it's the barrier to desorption, if none lies in the way of adsorption", "eV": {"r²SCAN+rVV10": -0.61, "HSE06-D3(BJ)": -0.8, "optB88-vdW": -0.6, "rev-vdW-DF2": -0.5}, "agreement": "The slab's 4 methods with dispersion agree on the sign, and span 0.30 eV, or 49% of r²SCAN+rVV10's value."}, "relaxed_poses_above_the_lowest_in_r²SCAN+rVV10_eV": "0.00 (it reacted), 0.34 (it reacted), 1.37, 1.37, 1.37, 1.39, 1.42. These are the relaxations' own energies, before any search for a lower magnetic state.", "held_by": "one of its H, which bridges to the face's Ge", "shortest_distances_Å": {"its H to the face's Ge": 1.9}, "its_most_stretched_bond": "Ge–H, by 5%", "states": {"the surface alone": {"bonded_neighbours_Å": {"Ge51": "Ge44 2.44, Ge43 2.44, Ge56 2.53"}, "loewdin_charges_e": {"Ge51": 0.2, "mean of all atoms": 0.03}, "gap_eV": {"r²SCAN+rVV10": 0.42, "HSE06-D3(BJ)": 0.76}, "band_edges_from_the_vacuum_eV": {"r²SCAN+rVV10": {"highest_filled": -5.0, "lowest_empty": -4.58}, "HSE06-D3(BJ)": {"highest_filled": -5.1, "lowest_empty": -4.34}}, "dipole_e_Å": -0.15}, "the free molecule": {"bonded_neighbours_Å": {"Ge73": "H74 1.52, H75 1.52, H76 1.52, Ge77 2.40", "Ge77": "H79 1.52, H80 1.52, H78 1.52, Ge73 2.40", "H79": "Ge77 1.52"}, "loewdin_charges_e": {"Ge73": 0.28, "Ge77": 0.28, "H79": -0.04, "mean of all atoms": 0.04}, "homo_lumo_gap_eV": {"r²SCAN+rVV10": 6.99, "HSE06-D3(BJ)": 7.17}}, "the bound molecule": {"bonded_neighbours_Å": {"Ge51": "H79 1.90, Ge43 2.46, Ge44 2.46, Ge56 2.57", "Ge73": "H76 1.52, H74 1.52, H75 1.52, Ge77 2.41", "Ge77": "H78 1.52, H80 1.53, H79 1.60, Ge73 2.41", "H79": "Ge77 1.60, Ge51 1.90"}, "loewdin_charges_e": {"Ge51": 0.17, "Ge73": 0.28, "Ge77": 0.36, "H79": -0.05, "mean of all atoms": 0.03}, "gap_eV": {"r²SCAN+rVV10": 0.5, "HSE06-D3(BJ)": 0.85}, "dipole_e_Å": 0.15}}, "vibrations": {"method": "r²SCAN+rVV10, harmonic, with imaginary wavenumbers written as negative", "moving_atoms": "H6Ge2", "zero_point_energy_less_the_reactants_eV": -0.0, "wavenumbers_per_cm": [2160, 2154, 2150, 2131, 2125, 1730, 908, 872, 865, 853, 790, 692, 570, 528, 422, 358, 288, 262, 171, 78, 43, 41, 30, 23]}, "positions_Å": "Ge43 4.08 -1.42 14.02; Ge44 7.09 1.57 14.04; Ge51 4.99 0.67 14.95; Ge56 3.25 2.41 15.70; Ge73 8.50 -0.12 17.90; H74 9.22 0.18 16.59; H75 9.26 -1.19 18.68; H76 8.39 1.15 18.74; Ge77 6.28 -0.93 17.46; H78 6.18 -2.12 16.51; H79 5.49 0.25 16.74; H80 5.45 -1.18 18.71"}, "reactions": [{"sort": "scission of its Ge–H bond", "equation": "Ge₂H₆ → GeH₂(GeH₃)* + H*", "reacting_bonds": {"where_the_path's_search_began": "with the molecule's Ge brought to a Ge atom bonded to three Ge, and its H to a Ge atom bonded to three Ge", "bonds_to_form": ["Ge73–Ge52", "H74–Ge53"], "bonds_to_break": ["Ge73–H74"]}, "outcome": "One saddle was found on the path.", "values": [{"quantity": "barrier, from the bound molecule to the highest saddle", "eV": {"r²SCAN+rVV10": 0.45, "HSE06-D3(BJ)": 0.63, "optB88-vdW": 0.54, "rev-vdW-DF2": 0.49}, "agreement": "The slab's 4 methods with dispersion span 0.18 eV, or 40% of r²SCAN+rVV10's value."}, {"quantity": "energy of the highest saddle, from the reactants apart", "eV": {"r²SCAN+rVV10": -0.16, "HSE06-D3(BJ)": -0.17, "optB88-vdW": -0.06, "rev-vdW-DF2": -0.01}, "agreement": "The slab's 4 methods with dispersion agree on the sign, and span 0.16 eV, or 100% of r²SCAN+rVV10's value."}, {"quantity": "reaction energy with all the products on the surface, from the reactants apart", "eV": {"r²SCAN+rVV10": -1.72, "HSE06-D3(BJ)": -1.82, "optB88-vdW": -1.4, "rev-vdW-DF2": -1.34}, "agreement": "The slab's 4 methods with dispersion agree on the sign, and span 0.48 eV, or 28% of r²SCAN+rVV10's value."}], "states": [{"state": "the path's start", "is": "a minimum", "energy_eV": -0.51, "lengths_Å": {"Ge73–Ge52": 3.92, "H74–Ge53": 3.13, "Ge73–H74": 1.52}, "bonded_neighbours_Å": {"Ge52": "Ge44 2.52, Ge45 2.53, Ge49 2.57", "Ge53": "Ge45 2.44, Ge46 2.44, Ge50 2.54", "Ge73": "H74 1.52, H76 1.52, H75 1.53, Ge77 2.41", "H74": "Ge73 1.52"}, "loewdin_charges_e": {"Ge52": -0.14, "Ge53": 0.19, "Ge73": 0.29, "H74": -0.04, "mean of all atoms": 0.03}, "gap_eV": {"r²SCAN+rVV10": 0.52, "HSE06-D3(BJ)": 0.87}, "dipole_e_Å": 0.2, "other_bonds_since_the_reactants": "Ge49–H78 formed"}, {"state": "the saddle", "is": "a saddle", "energy_eV": -0.16, "lengths_Å": {"Ge73–Ge52": 2.92, "H74–Ge53": 1.83, "Ge73–H74": 1.76}, "angles_deg": {"H74–Ge73–Ge52": 74, "Ge73–H74–Ge53": 153}, "imaginary_wavenumber_per_cm": 159, "bonded_neighbours_Å": {"Ge52": "Ge45 2.43, Ge44 2.51, Ge49 2.52, Ge73 2.92", "Ge53": "H74 1.83, Ge45 2.43, Ge46 2.50, Ge50 2.58", "Ge73": "H75 1.53, H76 1.54, H74 1.76, Ge77 2.44, Ge52 2.92", "H74": "Ge73 1.76, Ge53 1.83"}, "loewdin_charges_e": {"Ge52": -0.08, "Ge53": 0.12, "Ge73": 0.26, "H74": -0.05, "mean of all atoms": 0.03}, "gap_eV": {"r²SCAN+rVV10": 0.69, "HSE06-D3(BJ)": 1.04}, "dipole_e_Å": 0.07, "other_bonds_since_the_reactants": "Ge49–H78 formed"}, {"state": "the path's end", "is": "a minimum", "energy_eV": -1.72, "lengths_Å": {"Ge73–Ge52": 2.43, "H74–Ge53": 1.55, "Ge73–H74": 4.17}, "bonded_neighbours_Å": {"Ge52": "Ge73 2.43, Ge44 2.45, Ge45 2.46, Ge49 2.51", "Ge53": "H74 1.55, Ge45 2.45, Ge46 2.46, Ge50 2.58", "Ge73": "H76 1.53, H75 1.53, Ge77 2.41, Ge52 2.43", "H74": "Ge53 1.55"}, "loewdin_charges_e": {"Ge52": 0.01, "Ge53": 0.06, "Ge73": 0.19, "H74": -0.04, "mean of all atoms": 0.03}, "gap_eV": {"r²SCAN+rVV10": 0.65, "HSE06-D3(BJ)": 1.01}, "dipole_e_Å": 0.17, "other_bonds_since_the_reactants": "Ge49–H78 formed"}], "vibrations_at_its_top": {"method": "r²SCAN+rVV10, harmonic, with imaginary wavenumbers written as negative", "moving_atoms": "H6Ge4", "zero_point_energy_less_the_reactants_eV": -0.08, "wavenumbers_per_cm": [2115, 2099, 2070, 2033, 1623, 1149, 971, 869, 826, 770, 746, 603, 562, 533, 454, 384, 316, 300, 239, 207, 197, 179, 169, 150, 112, 86, 69, 44, 37, -171]}, "positions_Å": {"the saddle": "Ge44 7.10 1.52 14.08; Ge45 9.81 4.31 13.82; Ge46 12.71 7.18 14.16; Ge49 6.29 5.08 14.90; Ge50 8.87 8.05 15.69; Ge52 8.13 3.42 15.34; Ge53 10.59 6.23 15.09; Ge73 9.06 4.67 17.81; H74 10.15 5.21 16.55; H75 9.47 3.38 18.52; H76 9.59 5.83 18.68; Ge77 6.65 4.96 18.05; H78 6.12 5.64 16.68; H79 6.04 5.90 19.09; H80 5.92 3.62 18.03", "the path's end": "Ge44 7.01 1.44 13.96; Ge45 9.88 4.36 14.00; Ge46 12.67 7.19 14.08; Ge49 6.20 5.12 14.85; Ge50 8.92 8.03 15.74; Ge52 7.97 3.35 15.16; Ge53 10.74 6.25 15.31; Ge73 8.02 3.21 17.59; H74 11.23 5.71 16.67; H75 7.69 1.83 18.15; H76 9.32 3.72 18.20; Ge77 6.23 4.74 18.14; H78 5.92 5.44 16.72; H79 6.52 5.94 19.04; H80 4.89 4.10 18.50"}}, {"sort": "a reaction in which its Ge–Ge bond parts", "equation": "Ge₂H₆ → GeH₃* + GeH₃*", "outcome": "DFT's search first gave no path. All the structures that it had calculated, on any proposed path, were then linked to their near neighbours. The top that is given is the highest structure on the lowest such chain from the whole molecule to a product of this sort, perhaps at another site. That product lies at about -2.0 eV in r²SCAN+rVV10, but the products that are given are the first search's. Any doubts or notes on a saddle or a path are the first search's.", "doubts": ["Its top is the highest structure on the lowest way through all that DFT's search calculated, and may be no true saddle."], "values": [{"quantity": "barrier, from the bound molecule to the approximate top", "eV": {"r²SCAN+rVV10": 0.55, "HSE06-D3(BJ)": 0.52, "optB88-vdW": 0.59, "rev-vdW-DF2": 0.56}, "agreement": "The slab's 4 methods with dispersion span 0.07 eV, or 13% of r²SCAN+rVV10's value."}, {"quantity": "energy of the approximate top, from the reactants apart", "eV": {"r²SCAN+rVV10": -0.06, "HSE06-D3(BJ)": -0.28, "optB88-vdW": -0.01, "rev-vdW-DF2": 0.06}, "agreement": "The slab's 4 methods with dispersion disagree on the sign, and span 0.34 eV, about a value near zero."}, {"quantity": "reaction energy with all the products on the surface, from the reactants apart", "eV": {"r²SCAN+rVV10": -1.98, "HSE06-D3(BJ)": -2.16, "optB88-vdW": -1.71, "rev-vdW-DF2": -1.62}, "agreement": "The slab's 4 methods with dispersion agree on the sign, and span 0.54 eV, or 27% of r²SCAN+rVV10's value."}], "states": [{"state": "the approximate top", "lengths_Å": {"Ge73–Ge50": 3.4, "Ge77–Ge53": 2.84, "Ge73–Ge77": 2.67}, "bonded_neighbours_Å": {"Ge50": "Ge42 2.53, Ge47 2.53, Ge53 2.64", "Ge53": "Ge46 2.48, Ge45 2.49, Ge50 2.64, Ge73 2.74, Ge77 2.84", "Ge73": "H75 1.52, H74 1.52, H76 1.54, Ge77 2.67, Ge53 2.74", "Ge77": "H78 1.52, H79 1.52, H80 1.52, Ge73 2.67, Ge53 2.84"}, "loewdin_charges_e": {"Ge50": -0.08, "Ge53": 0.07, "Ge73": 0.31, "Ge77": 0.33, "mean of all atoms": 0.03}, "gap_eV": {"r²SCAN+rVV10": 0.53, "HSE06-D3(BJ)": 0.88}, "dipole_e_Å": 0.11}, {"state": "the surface after the step", "is": "a minimum", "energy_eV": -1.98, "lengths_Å": {"Ge73–Ge50": 2.42, "Ge77–Ge53": 2.42, "Ge73–Ge77": 4.3}, "bonded_neighbours_Å": {"Ge50": "Ge73 2.42, Ge47 2.46, Ge42 2.46, Ge53 2.51", "Ge53": "Ge77 2.42, Ge45 2.46, Ge46 2.46, Ge50 2.51", "Ge73": "H75 1.53, H76 1.53, H74 1.53, Ge50 2.42", "Ge77": "H79 1.53, H78 1.53, H80 1.53, Ge53 2.42"}, "loewdin_charges_e": {"Ge50": 0.03, "Ge53": 0.0, "Ge73": 0.28, "Ge77": 0.26, "mean of all atoms": 0.03}, "gap_eV": {"r²SCAN+rVV10": 0.57, "HSE06-D3(BJ)": 0.93}, "band_edges_from_the_vacuum_eV": {"r²SCAN+rVV10": {"highest_filled": -4.96, "lowest_empty": -4.38}, "HSE06-D3(BJ)": {"highest_filled": -5.1, "lowest_empty": -4.17}}, "dipole_e_Å": -0.1}]}, {"sort": "scission of its Ge–GeH₃ bond", "equation": "Ge₂H₆ → GeH₃* + GeH₃*", "outcome": "All the structures that it had calculated, on any proposed path, were then linked to their near neighbours. The top that is given is the highest structure on the lowest such chain from the whole molecule to a product of this sort, perhaps at another site. That product is the one given on the surface. Any doubts or notes on a saddle or a path are the first search's.", "doubts": ["Its top is the highest structure on the lowest way through all that DFT's search calculated, and may be no true saddle.", "Some of these results are doubtful; see the notes after them."], "values": [{"quantity": "barrier, from the bound molecule to the approximate top", "eV": {"r²SCAN+rVV10": 0.55, "HSE06-D3(BJ)": 0.52, "optB88-vdW": 0.59, "rev-vdW-DF2": 0.56}, "agreement": "The slab's 4 methods with dispersion span 0.07 eV, or 13% of r²SCAN+rVV10's value."}, {"quantity": "energy of the approximate top, from the reactants apart", "eV": {"r²SCAN+rVV10": -0.06, "HSE06-D3(BJ)": -0.28, "optB88-vdW": -0.01, "rev-vdW-DF2": 0.06}, "agreement": "The slab's 4 methods with dispersion disagree on the sign, and span 0.34 eV, about a value near zero."}, {"quantity": "reaction energy with all the products on the surface, from the reactants apart", "eV": {"r²SCAN+rVV10": -1.98, "HSE06-D3(BJ)": -2.16, "optB88-vdW": -1.71, "rev-vdW-DF2": -1.62}, "agreement": "The slab's 4 methods with dispersion agree on the sign, and span 0.54 eV, or 27% of r²SCAN+rVV10's value."}], "notes": ["In the potential, 1 of the 11 paths that were found reached the product with no saddle."], "states": [{"state": "the approximate top", "lengths_Å": {"Ge73–Ge50": 3.4, "Ge77–Ge53": 2.84, "Ge73–Ge77": 2.67, "Ge50–Ge53": 2.64}, "bonded_neighbours_Å": {"Ge50": "Ge42 2.53, Ge47 2.53, Ge53 2.64", "Ge53": "Ge46 2.48, Ge45 2.49, Ge50 2.64, Ge73 2.74, Ge77 2.84", "Ge73": "H75 1.52, H74 1.52, H76 1.54, Ge77 2.67, Ge53 2.74", "Ge77": "H78 1.52, H79 1.52, H80 1.52, Ge73 2.67, Ge53 2.84"}, "loewdin_charges_e": {"Ge50": -0.08, "Ge53": 0.07, "Ge73": 0.31, "Ge77": 0.33, "mean of all atoms": 0.03}, "gap_eV": {"r²SCAN+rVV10": 0.53, "HSE06-D3(BJ)": 0.88}, "dipole_e_Å": 0.11}, {"state": "the products together on the surface", "bonded_neighbours_Å": {"Ge50": "Ge73 2.42, Ge47 2.46, Ge42 2.46, Ge53 2.51", "Ge53": "Ge77 2.42, Ge45 2.46, Ge46 2.46, Ge50 2.51", "Ge73": "H74 1.53, H76 1.53, H75 1.53, Ge50 2.42", "Ge77": "H80 1.53, H79 1.53, H78 1.53, Ge53 2.42"}, "loewdin_charges_e": {"Ge50": 0.03, "Ge53": 0.0, "Ge73": 0.28, "Ge77": 0.26, "mean of all atoms": 0.03}, "gap_eV": {"r²SCAN+rVV10": 0.57, "HSE06-D3(BJ)": 0.93}, "dipole_e_Å": -0.1}], "notes_on_the_results": {"doubts": ["By the path's end, Ge53–H80 formed, and Ge77–H80 parted too."]}}], "rates": {"about": "Rates are by transition-state theory, from each named method's energies on r²SCAN+rVV10's structures, with a value for each temperature. The spread is the range of the methods' logarithms. rev-vdW-DF2 and optB88-vdW are close kin, so their agreement shows little. Gases are ideal, with their translation, rigid rotation, symmetry number and spin. Calculated vibrations are r²SCAN+rVV10's harmonic ones, of the whole molecule and of the surface's light atoms that it engages. A small imaginary one counts as real, and any under 50 cm⁻¹ is raised to that. Every site is taken to cover 0.2 nm², to match the calculated one, to ignore its neighbours and to trap each molecule that strikes it while it's empty. Desorption follows from that by detailed balance. “At once” marks a constant over kT/h, about 10¹³ s⁻¹, where this theory fails and no spread is given. A reaction's rate is how fast an unreacted site is converted for good, if that were its only reaction. A product can fall back until its by-product leaves, or until a further step uses it up, which is assumed to take a second. Only the time that a site spends unreacted is counted, so a rate can exceed that step's. The rate includes the wait for a molecule, so it can't exceed the collisions, and methods that all reach that limit may still differ on the barrier. Tunnelling, other conformers and a weakly bound molecule's free gliding are left out, so the spread isn't the whole error. These are single steps on an ideal face, and not rates of growth.", "celsius": [150, 250, 350, 450], "gas_pressure_Pa": 10, "log10_collisions_with_a_site_per_second": [4.3, 4.3, 4.2, 4.2], "the_whole_molecule": {"vibrations": "calculated", "entropy_of_adsorption_J_per_mol_K_at_250_C_and_1_bar": -152, "desorption": {"log10_prefactor_per_second_at_250_C": 16.0, "arrhenius_activation_energy_eV_at_250_C": {"r²SCAN+rVV10": 0.53, "rev-vdW-DF2": 0.41, "optB88-vdW": 0.51, "HSE06-D3(BJ)": 0.71}, "log10_rate_constant_per_second": {"r²SCAN+rVV10": [9.6, 10.9, 11.7, 12.2], "rev-vdW-DF2": [11.0, 12.0, 12.6, 13.0], "optB88-vdW": [9.8, 11.0, 11.8, 12.3], "HSE06-D3(BJ)": [7.4, 9.1, 10.2, 10.9], "spread": [3.6, 2.9, 2.4, 2.1]}}, "log10_share_of_sites_taken_if_it_did_not_react": {"r²SCAN+rVV10": [-5.3, -6.6, -7.4, -8.0], "rev-vdW-DF2": [-6.7, -7.7, -8.4, -8.8], "optB88-vdW": [-5.5, -6.8, -7.6, -8.1], "HSE06-D3(BJ)": [-3.1, -4.8, -5.9, -6.7], "spread": [3.6, 2.9, 2.5, 2.1]}}, "reactions": [{"equation": "Ge₂H₆ → GeH₂(GeH₃)* + H*", "note": "By r²SCAN+rVV10 at 450 °C its product mostly falls back, so its rate rests on the assumed further step, and would be higher if that is quicker.", "vibrations": "calculated", "over_its_transition_state_from_the_bound_molecule": {"log10_prefactor_per_second_at_250_C": 11.8, "arrhenius_activation_energy_eV_at_250_C": {"r²SCAN+rVV10": 0.37, "rev-vdW-DF2": 0.41, "optB88-vdW": 0.46, "HSE06-D3(BJ)": 0.55}, "log10_rate_constant_per_second": {"r²SCAN+rVV10": [7.3, 8.2, 8.7, 9.2], "rev-vdW-DF2": [6.9, 7.8, 8.5, 8.9], "optB88-vdW": [6.3, 7.3, 8.1, 8.6], "HSE06-D3(BJ)": [5.3, 6.5, 7.3, 8.0], "spread": [2.0, 1.7, 1.4, 1.2]}}, "log10_reverse_rate_constant_per_second": {"r²SCAN+rVV10": [-5.6, -2.1, 0.2, 1.9], "rev-vdW-DF2": [-2.8, 0.1, 2.1, 3.5], "optB88-vdW": [-2.9, 0.0, 2.0, 3.4], "HSE06-D3(BJ)": [-6.6, -2.9, -0.5, 1.3], "spread": [3.8, 3.0, 2.6, 2.2]}, "log10_rate_of_first_reaching_its_product_per_site_per_second": {"r²SCAN+rVV10": [2.0, 1.6, 1.3, 1.1], "rev-vdW-DF2": [0.2, 0.1, 0.1, 0.1], "optB88-vdW": [0.8, 0.6, 0.5, 0.4], "HSE06-D3(BJ)": [2.1, 1.7, 1.4, 1.2], "spread": [1.9, 1.6, 1.3, 1.1]}, "log10_rate_per_site_per_second_if_it_were_the_only_reaction": {"r²SCAN+rVV10": [2.0, 1.6, 0.9, -0.8], "rev-vdW-DF2": [0.2, -0.3, -2.0, -3.4], "optB88-vdW": [0.8, 0.3, -1.5, -3.0], "HSE06-D3(BJ)": [2.1, 1.7, 1.3, -0.1], "spread": [1.9, 2.0, 3.3, 3.3]}}, {"equation": "Ge₂H₆ → GeH₃* + GeH₃*", "note": "An approximate top stands in for its transition state, so its rate is rough.", "vibrations": "calculated", "over_its_transition_state_from_the_bound_molecule": {"log10_prefactor_per_second_at_250_C": 12.2, "arrhenius_activation_energy_eV_at_250_C": {"r²SCAN+rVV10": 0.56, "rev-vdW-DF2": 0.57, "optB88-vdW": 0.6, "HSE06-D3(BJ)": 0.53}, "log10_rate_constant_per_second": {"r²SCAN+rVV10": [5.5, 6.8, 7.7, 8.3], "rev-vdW-DF2": [5.4, 6.7, 7.6, 8.3], "optB88-vdW": [5.1, 6.4, 7.4, 8.0], "HSE06-D3(BJ)": [5.9, 7.1, 7.9, 8.5], "spread": [0.8, 0.7, 0.5, 0.5]}}, "log10_reverse_rate_constant_per_second": {"r²SCAN+rVV10": [-11.4, -7.1, -4.1, -2.0], "rev-vdW-DF2": [-8.6, -4.8, -2.2, -0.3], "optB88-vdW": [-8.8, -4.9, -2.3, -0.4], "HSE06-D3(BJ)": [-11.0, -6.7, -3.8, -1.7], "spread": [2.8, 2.3, 1.9, 1.7]}, "log10_chance_that_a_colliding_molecule_reacts_before_it_leaves": {"r²SCAN+rVV10": [-4.1, -4.1, -4.0, -3.9], "rev-vdW-DF2": [-5.6, -5.3, -5.0, -5.0], "optB88-vdW": [-4.8, -4.6, -4.4, -4.5], "HSE06-D3(BJ)": [-1.6, -2.0, -2.3, -2.4], "spread": [4.0, 3.3, 2.7, 2.6]}, "log10_rate_per_site_per_second_if_it_were_the_only_reaction": {"r²SCAN+rVV10": [0.2, 0.2, 0.2, 0.3], "rev-vdW-DF2": [-1.3, -1.0, -0.8, -0.8], "optB88-vdW": [-0.5, -0.3, -0.2, -0.2], "HSE06-D3(BJ)": [2.8, 2.3, 2.0, 1.8], "spread": [4.1, 3.3, 2.8, 2.6]}}, {"equation": "Ge₂H₆ → GeH₃* + GeH₃*", "note": "An approximate top stands in for its transition state, so its rate is rough.", "vibrations": "calculated", "over_its_transition_state_from_the_bound_molecule": {"log10_prefactor_per_second_at_250_C": 12.2, "log10_rate_constant_per_second": {"r²SCAN+rVV10": [5.5, 6.8, 7.7, 8.3], "rev-vdW-DF2": [5.4, 6.7, 7.6, 8.3], "optB88-vdW": [5.1, 6.4, 7.4, 8.0], "HSE06-D3(BJ)": [5.9, 7.1, 7.9, 8.5], "spread": [0.8, 0.7, 0.5, 0.5]}}, "log10_rate_per_site_per_second_if_it_were_the_only_reaction": {"r²SCAN+rVV10": [0.2, 0.2, 0.2, 0.3], "rev-vdW-DF2": [-1.3, -1.0, -0.8, -0.8], "optB88-vdW": [-0.5, -0.3, -0.2, -0.2], "HSE06-D3(BJ)": [2.8, 2.3, 2.0, 1.8], "spread": [4.1, 3.3, 2.8, 2.6]}}]}, "run_times": ["placing of the adsorbate's starts, by geometry alone: 2 s on 4 vCPUs (AMD EPYC).", "relaxations with a learned potential, and not DFT, 2 runs (80 atoms): 1 to 43 s each on one shared H100.", "anneals by molecular dynamics, and relaxations with a learned potential, and not DFT, 4 runs (80 atoms): 37 to 51 s each on one shared H100.", "search for poses with the learned potential PET-MAD-S 1.6.0 and D3 (80 atoms): 917 s on 16 vCPUs (AMD EPYC).", "r²SCAN+rVV10 relaxation, with the learned potential PET-MAD choosing the steps, 18 runs (72 to 80 atoms): 61 to 461 s each on 16 vCPUs (AMD EPYC, Intel Xeon).", "r²SCAN+rVV10 single point, with a search for lower electronic states, 20 runs (72 to 80 atoms): 180 to 634 s each on 16 vCPUs (AMD EPYC, Intel Xeon).", "r²SCAN+rVV10 relaxation of a molecule in the DFT code, with the learned potential PET-MAD choosing the steps (8 atoms): 41 s on 8 vCPUs (Intel Xeon).", "r²SCAN+rVV10 single point of a molecule in the DFT code, with a search for lower electronic states (8 atoms): 78 s on 8 vCPUs (Intel Xeon).", "search for the step's paths with the learned potential PET-MAD and D3(BJ), 2 runs (80 atoms): 2,546 to 3,191 s each on 16 vCPUs (AMD EPYC).", "first guesses at the step's saddles with the learned potential PET-MAD and D3(BJ), 2 runs (80 atoms): 216 to 308 s each on 16 vCPUs (AMD EPYC).", "searches for saddles and their ends with a learned potential, and not DFT, 6 runs (80 atoms): 25 to 627 s each on one shared H100.", "turning groups about their bonds, with no energies, 2 runs: 2 to 4 s each on 4 vCPUs (AMD EPYC).", "checks of the proposed structures with the learned potential PET-MAD and D3(BJ), 2 runs (80 atoms): 79 to 138 s each on 8 vCPUs (AMD EPYC).", "r²SCAN+rVV10 search for saddles and their ends in the DFT code, with the learned potential PET-MAD choosing the steps, 3 runs (80 atoms): 896 to 24,041 s each on 32 vCPUs (AMD EPYC, Intel Xeon).", "rev-vdW-DF2 single point of a molecule in the DFT code, with a search for lower electronic states (8 atoms): 30 s on 8 vCPUs (Intel Xeon).", "optB88-vdW single point of a molecule in the DFT code, with a search for lower electronic states (8 atoms): 24 s on 8 vCPUs (Intel Xeon).", "HSE06-D3(BJ) single point of a molecule in the DFT code, with a search for lower electronic states (8 atoms): 41 s on 8 vCPUs (Intel Xeon).", "rev-vdW-DF2 single point, with a search for lower electronic states, 6 runs (72 to 80 atoms): 237 to 446 s each on 16 vCPUs (AMD EPYC, Intel Xeon).", "optB88-vdW single point, with a search for lower electronic states, 6 runs (72 to 80 atoms): 143 to 411 s each on 16 vCPUs (AMD EPYC, Intel Xeon).", "HSE06-D3(BJ) single point, with a search for lower electronic states, 6 runs (72 to 80 atoms): 561 to 1,273 s each on 16 vCPUs (AMD EPYC, Intel Xeon).", "rev-vdW-DF2 single points on 3 structures in the DFT code, with a search for lower electronic states, 2 runs (80 atoms): 402 to 521 s each on 16 vCPUs (AMD EPYC, Intel Xeon).", "optB88-vdW single points on 3 structures in the DFT code, with a search for lower electronic states, 2 runs (80 atoms): 319 to 440 s each on 16 vCPUs (AMD EPYC).", "HSE06-D3(BJ) single points on 3 structures in the DFT code, with a search for lower electronic states, 2 runs (80 atoms): 2,064 to 2,160 s each on 16 vCPUs (AMD EPYC).", "r²SCAN+rVV10 search near a path's top in the DFT code, with the learned potential PET-MAD choosing the steps (80 atoms): 252 s on 16 vCPUs (Intel Xeon).", "r²SCAN+rVV10 force constants by finite differences in the DFT code, 7 runs (72 to 80 atoms): 217 to 3,524 s each on 16 vCPUs (AMD EPYC, Intel Xeon).", "r²SCAN+rVV10 force constants by finite differences in the DFT code (8 atoms): 173 s on 8 vCPUs (AMD EPYC)."]}